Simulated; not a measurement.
{"formula": "MgCdGe2As4", "space_group": "I-4", "property": "pair of antisites", "of": {"defect": "Cd and Mg on each other's sites", "charge": 0}, "method": {"name": "r²SCAN+rVV10 supercell, relaxed in a fixed cell", "program": "dft", "known_error": "It wasn't checked against measurement; in our tests larger cells changed it by up to 0.52 eV, and may change it by more where the two atoms aren't neighbours or leave their sites."}, "notes": ["Two nearby atoms of unlike elements, from among As, Cd, Ge and Mg, were exchanged in a supercell of 64 atoms that repeats every 11.9 Å, and all atoms were relaxed in the fixed cell.", "Only the neutral defect was calculated, though in a crystal with a gap a charged one may cost less.", "An element's sites are numbered in the order in which the structure lists them."], "caution": "The crystal's structure or ground state is in some doubt; see the notes after the results.", "structure": {"cell": {"a": 5.949, "c": 11.142}, "sites": [["Mg", "2a", 0, 0, 0], ["Cd", "2c", 0, 0.5, 0.25], ["Ge", "2b", 0, 0, 0.5], ["Ge", "2d", 0, 0.5, 0.75], ["As", "8g", 0.2232, 0.2532, 0.6232]], "relaxed_in": "r²SCAN+rVV10", "starting_structure": "a calculated one from the Open Quantum Materials Database"}, "values": {"energy_to_exchange_two_nearby_atoms_eV": 0.01}, "ground_state": {"method": "r²SCAN+rVV10", "program": "dft", "energy_above_hull_meV_per_atom": 6, "magnetic_order": "none"}, "notes_on_the_results": {"notes": ["The cheapest pair is Cd–Mg (4.08 Å), whose exchange takes 0.01 eV.", "The mean distance to the atoms that were nearest to each site goes from 2.64 to 2.61 Å with Mg on Cd's site (4 As) and from 2.60 to 2.63 Å with Cd on Mg's site (4 As).", "The crystal's gap in r²SCAN+rVV10 is 0.78 eV, and the swap leaves no level deep in it, and no free electrons or holes.", "A learned potential (PET-OMat) gave DFT its first guess, and found no other low minimum by pushing the atoms around this pair, leaving aside any in which it goes back. Further pairs were relaxed only with that potential, which puts Ge1–Mg (4.21 Å), Ge2–Mg (4.08 Å), Cd–Ge2 (4.21 Å) and 5 more higher, though it can misrank them.", "The remaining notes are on the crystal's structure and ground state.", "At its size, the gap in r²SCAN+rVV10 is typically 20 to 40% too narrow, by our tests, and can be under half the real one."]}, "run_times": {"this_property": ["The learned potential PET-OMat, relaxations of a supercell with an antisite pair (64 atoms, 9 defect positions): 84 s on 16 vCPUs (AMD EPYC).", "r²SCAN+rVV10 relaxation in a fixed cell, 2 runs (64 atoms, 9 k-points, 4 steps): 52 to 64 s each on 16 vCPUs (AMD EPYC).", "r²SCAN+rVV10 single point, 3 runs (64 atoms): from 72 s (9 k-points, spin-polarised) to 1.8 min (32 k-points) on 16 vCPUs (AMD EPYC), summing to 4.6 min.", "r²SCAN+rVV10 single point (8 atoms, 72 k-points): 11 s on 4 vCPUs (AMD EPYC).", "Together these used 2.1 vCPU-hours.", "Its runs, timed or not, include those on the perfect crystal."]}}